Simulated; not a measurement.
{"step": "SiCl4* → SiCl3* + Cl*", "covered_by": "N(CH3)2*, 5 in the cell, or 3.3 a nm²", "face": "NbSi₂(10-12)", "about": "Part of a network of reactions for the thermal atomic layer deposition of NbSi2 on itself. The slab was cut from the crystal at rev-vdW-DF2's lattice (a = 4.810, c = 6.607 Å), and is 7.6 Å thick, with its lowest 52% of atoms held and Si outermost. In rev-vdW-DF2 it had the lowest surface energy, by only 1 to 3%, of 24 endings of 6 low-index faces that aren't polar, each in its smallest cell, at chemical potentials midway between those of the film's equilibria with its two neighbouring solids. In rev-vdW-DF2's tests of this slab with Cl, CO and an adatom, a finer k-mesh than the energies' moved an energy of adsorption by up to 0.006 eV (0.5%), a wider cell (where the site was the same) by 0.01 eV (1.0%), and more held layers by 0.03 eV (2.5%), where the percentages are of those energies' mean size.", "method": "Plane-wave PAW DFT in our DFT code. rev-vdW-DF2 made the structures and vibrations, from starts that learned potentials proposed, and r²SCAN+rVV10, optB88-vdW and RPBE are single points on those structures. optB88-vdW is close kin to rev-vdW-DF2, so their agreement shows little. RPBE has no dispersion, so it binds large fragments too weakly, to the slab and to each other. A star marks what is adsorbed. Energies are electronic, with no zero-point energy unless they say so. PET-MAD ran with D3 dispersion. The slab is Nb27Si60, with its lowest 45 atoms held, in a cell of 1.53 nm² by 27.5 Å, with a dipole correction. Its k-mesh is 2×2 shifted for structures and 3×3 shifted for energies, which are extrapolated from a Gaussian smearing of 0.2 eV. Each energy had a search for lower electronic states. rev-vdW-DF2's also tested for a magnet, and the other methods have spin only where it found one. In a bond or a structure the slab's atoms are marked (s) and the layer's (l), and z is from the slab's highest atom under the layer alone. Atoms count as bonded within 1.22 times the sum of their covalent radii plus 0.1 Å, and hollows of different stacking aren't told apart. Wavenumbers are with the slab held still, so by the reduced mass the stretch of a bond to one of its atoms is too low, by up to about half where that atom is much the lighter. The layer is held still too, so the stretch of a heavy atom's bond to one of its light atoms can be several times too low. The layer's copies are spectators, and whatever the equation names is added to them. Every structure has that same count, which stay whole on the slab but are arranged anew, and its energy is taken against the layer alone, as its own search arranged it, which needn't be the lowest way. What is added can squeeze the spectators into the rest of a small cell, which can cost more than on a wide face at this coverage. Only a metal atom that is added, bare or in a complex, may bond to spectators, and not if one of its ligands is their like. Any other bond to one counts as another species, and so as another step. Whether such a layer would form, or last at a process's temperature, isn't tested here. Each reactant and product is at its lowest found, in a cell of its own with the whole layer. But SiCl4* was sought by landing the free molecule, so a lower form may lie behind a barrier. A path may pass through such a form, and the values still count from the given one.", "the_layer_alone_in_rev-vdW-DF2": {"copies_by_their_bonds": {"N to 1 Nb and 1 Si": 3, "N to 1 Si": 2}}, "search": "The learned potential PET-MAD began 18 scans and 40 guesses with the bonds half made, tried tops in 96 further arrangements of the spectators, and refined the lowest. DFT tried 2 of its lowest paths, and a lower one may exist. Moves between sites, of the spectators too, are taken to be faster than the step.", "known_errors": ["Against 15 barriers of small molecules on Ru, Rh, Ir and NiAl, derived from measurements (three are those of functionals that match molecular beams, one of them RPBE), the mean absolute error was 0.41 eV (46% of the mean size) in rev-vdW-DF2, 0.50 (55%) in r²SCAN+rVV10, 0.35 (39%) in optB88-vdW and 0.16 (18%) in RPBE. On average rev-vdW-DF2 put the 7 from the gas 0.56 eV (77%) too low, the 5 splittings on the surface 0.29 eV (31%) too low and the 3 recombinations 0.28 eV (22%) too high. In rev-vdW-DF2, 29 differences between them of over 0.2 eV (0.87 on average) were 58% off, and 86% had the right sign. So rev-vdW-DF2 missed our pass mark (0.2 eV and 25%, with differences under 50% off and 85% right in sign). RPBE met it. Trends between faces are barely tested. No measured case had a halogen, a precursor or a large ligand, or was on Mo or a silicide.", "That check is of clean faces. Among spectators only two values were checked, water's binding among O on Ru and CO's barrier to burning among O on Rh (with 0.44 of a layer, against the measured 0.5), and the mean absolute error was 0.18 eV (20% of the mean size) in rev-vdW-DF2, 0.33 (37%) in r²SCAN+rVV10, 0.18 (21%) in optB88-vdW and 0.27 (30%) in RPBE. These are too few for a pass.", "A lower arrangement may exist. A fragment that is no step's reactant has seldom had such a start.", "Of 161 random states and tops on covered faces, a search twice as long from another seed found one lower by over 0.1 eV for 29 (18%), by 1.12 eV at most, and only a higher one for 25. It found one for 1 of the 2 that had none.", "In 14 random cases with no spin in the narrower cells, VASP's r²SCAN+rVV10 gave the saddles' heights over their two ends within 0.008 eV of this program's on average (1.0% of their mean size), and 0.04 eV at worst."], "outcome": "The top is a saddle that was converged on DFT's forces, with a negative curvature along its mode. DFT relaxations from its two sides gave the structures before and after it. Those could stop at 0.05 eV/Å, so either may be a shelf and no true minimum.", "top_above_the_reactants_eV": {"covered": {"rev-vdW-DF2": 0.91, "r²SCAN+rVV10": 1.0, "optB88-vdW": 0.9, "RPBE": 1.77, "range": "0.87 eV, 76% of their mean size (0.10 eV without RPBE)"}, "clean": {"rev-vdW-DF2": 0.45, "r²SCAN+rVV10": 0.53, "optB88-vdW": 0.5, "RPBE": 0.76}}, "top_above_the_free_molecule_eV": {"covered": {"rev-vdW-DF2": 0.45, "r²SCAN+rVV10": 0.52, "optB88-vdW": 0.27, "RPBE": 2.08, "range": "1.81 eV, 218% of their mean size (0.25 eV without RPBE)", "signs": "agree"}, "clean": {"rev-vdW-DF2": 0.04, "r²SCAN+rVV10": 0.12, "optB88-vdW": -0.02, "RPBE": 0.98}}, "rise_of_the_top_from_the_clean_face_eV": {"rev-vdW-DF2": 0.41, "r²SCAN+rVV10": 0.39, "optB88-vdW": 0.29, "RPBE": 1.09, "range": "0.80 eV, 147% of their mean size (0.12 eV without RPBE)", "signs": "agree"}, "rates": {"about": "By transition-state theory, at kT/h over the highest in free energy of the top and the two sides, with no tunnelling, diffusion or count of equivalent paths. Where two fragments meet, a constant is per site, and is to be multiplied by both coverages. The adsorbate's atoms vibrate harmonically on a rigid slab, with imaginary modes and those under 50 cm⁻¹ raised to that, which understates the entropy of what is loosely bound. They leave out the layer's own vibrations and the entropy of its arrangements. The products apart have no energy here, so no rise to them is counted.", "°C": [200, 300, 400], "forward": {"rev-vdW-DF2_zero_point_change_to_the_top_eV": -0.02, "rev-vdW-DF2_prefactor_over_the_top_at_300_°C_per_s": "7.3e+11", "log10_rate_constant_per_s": {"rev-vdW-DF2": [2.4, 4.1, 5.3], "r²SCAN+rVV10": [1.4, 3.3, 4.6], "optB88-vdW": [2.5, 4.2, 5.3], "RPBE": [-6.7, -3.4, -1.2], "range": [9.2, 7.6, 6.5], "range_without_RPBE": [1.1, 0.9, 0.7]}}, "from_the_gas": {"about": "Of an ideal gas that is trapped at every collision, and then either leaves or takes this step, on 15 sites a nm². It assumes a free way to where the path begins, which may be a ready hole in the layer, so the real chance may be orders of magnitude lower.", "collisions_per_site_and_s_at_10_Pa": [6200.0, 5600.0, 5200.0], "log10_chance_per_collision_if_the_way_in_is_free": {"rev-vdW-DF2": [-9.0, -8.0, -7.2], "r²SCAN+rVV10": [-9.7, -8.6, -7.7], "optB88-vdW": [-7.1, -6.4, -5.9], "RPBE": [-26.3, -22.3, -19.4], "range": [19.2, 15.9, 13.5], "range_without_RPBE": [2.6, 2.2, 1.8]}}}, "in_rev-vdW-DF2": {"apart": {"SiCl4*": "it lies clear of the slab"}, "along_the_path": {"before": {"eV_against_the_top_on_the_structures_mesh": -0.92, "parting_Si2–Cl5_Å": 2.03, "bonded": "it lies clear of the slab"}, "top": {"eV_against_the_top_on_the_structures_mesh": 0.0, "parting_Si2–Cl5_Å": 2.14, "bonded": "no bond to the slab"}, "after": {"eV_against_the_top_on_the_structures_mesh": -1.46, "parting_Si2–Cl5_Å": 4.03, "bonded": "Si to 1 Si; Cl to 1 Nb and 1 Si"}}, "at_the_top": {"bonds_to_the_slab_Å": "none, and the nearest contact is 3.00 Å", "own_bonds_Å": {"Cl1–Si2": 2.08, "Si2–Cl3": 2.12, "Si2–Cl4": 2.12, "Si2–Cl5": 2.14}, "bader_charge_e": -0.43, "bader_charges_e": {"Cl1": -0.74, "Si2": 2.48, "Cl3": -0.72, "Cl4": -0.73, "Cl5": -0.72}, "work_function_eV": {"the_layer_alone": 3.5, "with_it": 4.22}, "wavenumbers_cm-1": "92i 28 43 60 81 112 127 147 154 211 227 305 419 486 510", "to_the_nearest_spectators_Å": ["Cl5–H(l) 2.60", "Cl3–H(l) 2.66", "Cl5–H(l) 2.77"], "structure_Å": "Cl1 0.00 0.00 2.37; Si2 1.88 -0.89 2.46; Cl3 1.59 -2.99 2.40; Cl4 2.21 -0.86 4.55; Cl5 3.41 0.55 2.07; H(l) 4.42 -1.73 1.34; H(l) 0.86 -5.35 1.40; H(l) 3.81 3.20 1.37"}}, "notes": ["In RPBE the reactant lies above the free molecule at this structure, so barriers and rates from that state mean little there."], "run_times": ["a search for a fragment's layers with the learned potential PET-MAD (195 atoms): 8,173 s on 16 vCPUs (AMD EPYC).", "anneals by molecular dynamics, and relaxations with a learned potential, and not DFT (132 atoms): 112 s on one shared H100.", "relaxations with a learned potential, and not DFT (132 atoms): 1 s on one shared H100.", "rev-vdW-DF2 relaxation of a slab in our DFT code, 5 runs (132 atoms): 189 to 434 s each on 16 vCPUs (AMD EPYC, Intel Xeon).", "rev-vdW-DF2 single point on a slab in our DFT code, with a search for lower electronic states, 4 runs (132 to 137 atoms): 83 to 413 s each on 16 vCPUs (AMD EPYC, Intel Xeon).", "a search for a fragment's poses with the learned potential PET-MAD (92 atoms): 521 s on 16 vCPUs (AMD EPYC).", "a search for a step's saddles with the learned potential PET-MAD, 2 runs (92 to 137 atoms): 1,234 to 3,535 s each on 16 vCPUs (AMD EPYC).", "a search for a fragment's poses among spectators with the learned potential PET-MAD (137 atoms): 661 s on 16 vCPUs (AMD EPYC).", "rev-vdW-DF2 search for a saddle and its ends in our DFT code, with the learned potential PET-MAD choosing the steps (137 atoms): 1,052 s on 16 vCPUs (AMD EPYC).", "r²SCAN+rVV10 single point on a slab in our DFT code, with a search for lower electronic states, 2 runs (132 to 137 atoms): 192 to 349 s each on 16 vCPUs (AMD EPYC, Intel Xeon).", "optB88-vdW single point on a slab in our DFT code, with a search for lower electronic states, 2 runs (132 to 137 atoms): 117 to 158 s each on 16 vCPUs (Intel Xeon).", "RPBE single point on a slab in our DFT code, with a search for lower electronic states, 2 runs (132 to 137 atoms): 41 to 155 s each on 16 vCPUs (AMD EPYC, Intel Xeon).", "rev-vdW-DF2 force constants of an adsorbate by finite differences in our DFT code (137 atoms): 1,411 s on 16 vCPUs (Intel Xeon)."]}